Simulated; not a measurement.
{"formula": "NaErO2", "space_group": "R-3m", "property": "lattice thermal conductivity", "of": {"temperature_K": 300}, "method": {"name": "the phonons' Boltzmann equation with three-phonon, four-phonon and isotope scattering, and wave-like tunnelling between branches, on forces from r²SCAN", "program": "Our DFT code, phono3py 4.13 and FourPhonon 1.3, with our own scripts for the force constants", "known_error": "In our test of r²SCAN near 300 K on 44 crystals that are bonded in three dimensions, it lay typically 13% above single crystals' measured values and 50% above polycrystals', and one in ten was off by a factor of 2."}, "notes": ["The conductivity is a mean over directions, for the perfect lattice as it is at 0 K, whether or not that survives to this temperature.", "The force constants were fitted to the forces in 108 randomly displaced supercells, with Born charges found by perturbation theory in our DFT code with r²SCAN.", "The strongest bonds set the cubic forces' share, which says little of a loosely held atom.", "The carriers' medians are weighted by the heat that each mode carries, and that of the free path needn't be the product of the other two. These medians follow whichever modes still carry the heat, so more scattering can raise them.", "The carriers' speed along a direction is only its part that way, and the figures that name no direction are of the mean.", "Branches are counted from the lowest at each wavevector.", "The phonons' mesh has 3,249 wavevectors, and a listed mode's share of the heat is that of all its equivalent wavevectors together. The modes nearest Γ also stand for the longer waves that the mesh misses, so their shares, and those of the lowest frequencies, depend on the mesh.", "Tunnelling between branches is in the conductivity, and is left out of the shares of the heat and of the medians.", "The grains' walls are taken to scatter every phonon. The values by axis within one grain include tunnelling.", "The crystal is taken as perfectly ordered, and any mixing of its elements on one kind of site, as in a solid solution, would usually lower the conductivity, and greatly if their masses differ widely.", "The 4f levels of Er, which scatter phonons and hold heat in a real crystal, are left out.", "Wavevectors q are in the reciprocal axes of the conventional cell.", "Our tests of these vibrations against measurement had no crystal with a partly filled 4f shell in the core.", "The remaining notes are on the crystal's structure and ground state.", "A real form can lie above another if it is made at high pressure or temperature. DFT can also misrank two forms, as r²SCAN puts rutile above anatase, and hcp Co above bcc.", "Er is calculated as trivalent, with its 4f electrons held in the core, so their moment and levels are left out. Its PAW file is pslibrary's, regenerated with an added f projector that was set by agreement with VASP.", "The gap in r²SCAN is usually too narrow, but the 4f levels that are left out, above all Pr's and Tb's, can really lie inside a wide gap, and make the real one narrower still."], "caution": "The crystal's structure or ground state is in some doubt; see the notes after the results.", "values": {"conductivity_W_per_m_K": 10, "conductivity_by_axis_W_per_m_K": {"a": 13, "b": 13, "c": 4.4}, "isotopically_pure_conductivity_W_per_m_K": 10, "conductivity_in_100_nm_grains_W_per_m_K": 6.8, "conductivity_by_axis_within_one_100_nm_grain_W_per_m_K": {"a": 8.9, "b": 8.9, "c": 2.6}, "frequency_below_which_heat_is_carried_in_100_nm_grains_cm-1": {"50%": 105, "90%": 197}, "percent_of_heat_by_the_lowest_three_branches_in_100_nm_grains": 78, "lattice_thermal_diffusivity_mm2_per_s": 3.9, "isochoric_heat_capacity_MJ_per_m3_K": 2.62, "heat_carriers": {"median_free_path_nm": 33, "median_speed_km_per_s": 3.1, "median_lifetime_ps": 9.4, "percent_of_heat_capacity_that_carries_half_the_heat": 1.7}, "heat_carriers_along_the_best_direction": {"median_speed_km_per_s": 2.6, "median_lifetime_ps": 8.5, "percent_of_heat_capacity_that_carries_half_the_heat": 1.1}, "heat_carriers_along_the_worst_direction": {"median_speed_km_per_s": 2.0, "median_lifetime_ps": 19, "percent_of_heat_capacity_that_carries_half_the_heat": 0.28}, "frequency_below_which_heat_is_carried_cm-1": {"50%": 85, "90%": 173}, "percent_of_heat_by_frequency_cm-1": {"0 to 50": 28, "50 to 100": 32, "100 to 150": 23, "150 to 200": 11, "200 to 250": 1, "250 to 300": 0, "300 to 350": 2, "over 350": 3}, "percent_of_heat_by_branch": {"1": 13, "2": 36, "3": 35, "4": 7, "5": 2, "6": 0, "7 to 12": 5}, "modes_that_carry_the_most_heat": [{"branch": 3, "at": "q = (1/19, 0, 0)", "equivalent_wavevectors": 6, "frequency_cm-1": 36, "speed_km_per_s": 6.0, "lifetime_ps": 69, "percent_of_heat": 5.9}, {"branch": 2, "at": "q = (1/19, 0, 0)", "equivalent_wavevectors": 6, "frequency_cm-1": 22, "speed_km_per_s": 3.6, "lifetime_ps": 87, "percent_of_heat": 2.8}, {"branch": 3, "at": "q = (0, 1/19, 1/3)", "equivalent_wavevectors": 6, "frequency_cm-1": 44, "speed_km_per_s": 5.3, "lifetime_ps": 32, "percent_of_heat": 2.1}, {"branch": 2, "at": "q = (1/19, 0, 1/3)", "equivalent_wavevectors": 6, "frequency_cm-1": 30, "speed_km_per_s": 3.3, "lifetime_ps": 78, "percent_of_heat": 2.0}, {"branch": 1, "at": "q = (1/19, 0, 1/3)", "equivalent_wavevectors": 6, "frequency_cm-1": 28, "speed_km_per_s": 3.0, "lifetime_ps": 94, "percent_of_heat": 2.0}, {"branch": 3, "at": "q = (1/19, 1/19, 1/3)", "equivalent_wavevectors": 12, "frequency_cm-1": 66, "speed_km_per_s": 5.5, "lifetime_ps": 14, "percent_of_heat": 1.6}, {"branch": 3, "at": "q = (2/19, 0, 0)", "equivalent_wavevectors": 6, "frequency_cm-1": 72, "speed_km_per_s": 5.8, "lifetime_ps": 26, "percent_of_heat": 1.6}, {"branch": 3, "at": "q = (1/19, 1/19, 0)", "equivalent_wavevectors": 6, "frequency_cm-1": 62, "speed_km_per_s": 5.8, "lifetime_ps": 23, "percent_of_heat": 1.5}], "heat_capacity_weighted_anharmonic_linewidth_percent_of_frequency": 2.4, "cubic_forces_at_classical_thermal_displacements_percent_of_harmonic": 18, "four_phonon_percent_of_heat_carrying_phonons_scattering": 9, "tunnelling_percent_of_conductivity": 2}, "structure": {"cell": {"a": 3.356, "c": 16.444}, "sites": [["Na", "3a", 0, 0, 0], ["Er", "3b", 0, 0, 0.5], ["O", "6c", 0, 0, 0.2371]], "relaxed_in": "r²SCAN", "starting_structure": "a measured one from the Crystallography Open Database"}, "ground_state": {"method": "r²SCAN", "program": "our DFT code", "energy_above_hull_meV_per_atom": 6, "magnetic_order_without_4f_moments": "none"}, "notes_on_the_results": {"notes": ["The conductivity would be 10% higher without four-phonon scattering, and 1% lower in the relaxation-time approximation.", "Our own correction for the longest sound waves, which phono3py's mesh samples poorly, gives 8% of the conductivity.", "By the fitted force constants, the lowest optical mode at Γ is 135 cm⁻¹, moving the atoms mostly perpendicular to c, with 87% of its kinetic energy on Na and 13% on Er; and the lowest mode of the waves that double the cell, at q = (0, 0, 3/2), is 49 cm⁻¹, moving the atoms mostly perpendicular to c, with 88% of its kinetic energy on Er and 12% on O. A mode can be low because its atoms are heavy, so these shares needn't show which atom is held most loosely.", "A separate calculation of its harmonic spectrum, by frozen waves, found no imaginary mode at its own wavevectors.", "The remaining notes are on the crystal's structure and ground state.", "The crystal lies 6 meV per atom above another structure of this formula, a measured one (COD 1533712) in space group C2/c."]}, "run_times": {"this_property": ["Drawing of randomly displaced supercells: 1 s on 4 vCPUs (Intel Xeon).", "Our DFT code, r²SCAN single point, 112 runs: from 3 s (16 atoms, 2×2×2 k-mesh) to 21 s (32 atoms, 12 k-points) on 4 vCPUs, summing to 18 min.", "Our DFT code, r²SCAN DFPT permittivity and Born charges with their ground state (4 atoms, 196 k-points, 256-point k-mesh for the field's response in a reduced basis, 784-point k-mesh for the sum of the electric susceptibility): 85 s on 4 vCPUs (Intel Xeon).", "phono3py and FourPhonon, phonon Boltzmann transport with three-phonon scattering and randomly sampled four-phonon processes, after a fit of force constants to given forces (4 atoms, 3,249 three-phonon q-points): 2.2 min on 16 vCPUs (Intel Xeon).", "Together these used 1.9 vCPU-hours."]}}